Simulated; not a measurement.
{"property": "charge levels of a point defect", "host": "zinc-blende ZnS", "formula": "ZnS", "space_group": "F-43m", "defect": "Cl on a site of S", "symbol": "Cl_S", "method": "The defects' values and the gaps are calculated by DFT, and not measured. The main ones are the hybrid HSE06's, with r²SCAN's beside them where those were obtained. The program is the DFT code, a plane-wave PAW code, at 420 eV, with one mean-value k-point in each supercell. In every functional the cell is held at r²SCAN's lattice, and the host's sites and the distances between them are r²SCAN's. At each charge r²SCAN relaxed many starts in the small cell (sites, bonds made or broken, spins and random moves), and the best of those in the main cell. HSE06 then relaxed the best few at the charges that might be stable, with further starts where a carrier might settle on one atom. Charged cells have Kumagai and Oba's correction (Phys. Rev. B 89, 195205), by our own code, with the static permittivity. Band edges are the perfect crystal's in the same functional, a hybrid's from a coarse mesh plus r²SCAN's change to a fine one, and they aren't shifted to the measured gap. As a check of the size, r²SCAN's lowest structures were relaxed again in the large cell. There is no spin–orbit coupling, dispersion term or vibrational energy. Each run's spin is collinear and fixed. Open shells with no net spin were tried only on dangling bonds in a covalent crystal, or where some moments had turned over by themselves. Holes on separate anions were mostly tried only with parallel spins, so their net spin is undecided.", "known_error": "Against 60 measured levels of pairs, most of them in Si and none a deep one in an oxide, this method's HSE06 missed by 0.09 eV on average and by at most 0.42, so close levels or spins may be in the wrong order, and 14 of the 60 came out metastable or at or beyond a band's edge. Against 18 measured binding energies HSE06 missed by 0.21 eV on average and by at most 0.74, nearly always binding too strongly. Other functionals' values weren't checked against measurements. Levels in wide-gap oxides and nitrides are probably less sure, since they move with the share of exact exchange. The large cell moved about 95% of r²SCAN's levels and bindings by 0.09 eV or less, though it tends to move a layered host's further. Searching 61 defects again, with three times the random moves, found a lower state in HSE06 for 5 of them, by 0.2 to 0.5 eV, and at 7 of 183 stable charges.", "definitions": "Each charge has the lowest sites, shape and spin that were found for it, so a level may join states on unlike sites. Levels are thermodynamic. Stable charges, structures and unlabelled values are HSE06's. A level at or just beyond an edge is of a localised state, and may lie inside the real gap, above all where HSE06's is too narrow. Another functional's values are for the same charges, from its own valence band, and may lie outside its own gap. They're left out where no such state was obtained in it, or its lowest isn't counted. A state isn't counted if a carrier has over 30% of its weight spread on the far half of the atoms, so shallow, hydrogen-like levels are missing, and such a donor or acceptor shows as charged across the gap. Nor is one in which the host breaks down at an extreme charge, by joining its anions with more holes than the parts bring or by further atoms leaving their sites, though most that have a milder charge's shape do count, as do most pairs with v_O at +2. Such states weren't searched in full. A state's energy is its cell's less the perfect cell's, with its electrons exchanged at the valence band's top and no reservoir for its atoms. Its nearest atoms are in Å from its middle. An atom's moment is the spin in its share of the cell, which can be a neighbour's dangling bond's. A small v is a vacancy.", "notes_with_values_in_HSE06_unless_they_name_another_method": ["Some of these results are doubtful; see the notes after them."], "band_gap_eV": {"HSE06": 3.37, "r2SCAN": 2.7}, "stable_charges_in_HSE06": [1], "charge_transition_levels": [], "levels_at_or_just_beyond_an_edge_in_HSE06": [{"transition": "(+1/-1)", "above_valence_band_eV": {"HSE06": 3.39, "r2SCAN": 2.84, "r2SCAN_in_the_large_cell": 2.84}, "below_conduction_band_in_HSE06_eV": -0.02}], "states": [{"method": "HSE06", "charge": 1, "stable_for_fermi_levels_eV": [0.0, 3.37], "net_spin_μB": 0, "structure": "One Cl lies on a 4-fold site of S, with 4 Zn at 2.56 to 2.57 Å.", "energy_eV": {"HSE06": -179.044}, "of_which_Kumagai_Oba_correction_eV": 0.142, "nearest_atoms": ["Cl 0.00 0.00 0.00", "Zn 1.48 -1.48 1.48", "Zn -1.48 1.48 1.48", "Zn -1.48 -1.48 -1.48", "Zn 1.49 1.48 -1.48"]}, {"method": "HSE06", "charge": 0, "stable_for_fermi_levels_eV": null, "net_spin_μB": 1, "structure": "One Zn lies between the sites, with 3 S at 2.33 Å and 3 Zn at 2.93 to 2.94 Å. One Cl lies on a 4-fold site of S, with 3 Zn at 2.46 Å. A 4-fold site of Zn is empty, 1.09 Å from the Zn and 2.42 Å from the Cl. Those two atoms are 3.51 Å apart. Its largest moments, in μB, are 0.32 on Zn.", "energy_eV": {"HSE06": -175.217}, "of_which_Kumagai_Oba_correction_eV": 0}, {"method": "HSE06", "charge": -1, "stable_for_fermi_levels_eV": null, "net_spin_μB": 0, "structure": "One Cl lies 0.84 Å from a 4-fold site of S, with 3 Zn at 2.31 to 2.68 Å. One Zn lies between the sites, with 1 Zn at 2.38 Å, 2 S at 2.39 Å and 1 Cl at 2.68 Å. A 4-fold site of Zn is empty, 2.71 Å from the Cl and 1.10 Å from the Zn. Those two atoms are 2.68 Å apart.", "energy_eV": {"HSE06": -172.26}, "of_which_Kumagai_Oba_correction_eV": 0.145}], "search": {"charges_tried": [-3, -2, -1, 0, 1, 2, 3], "r2SCAN_relaxations_in_the_small_cell": 410, "r2SCAN_relaxations_in_the_main_cell": 30, "HSE06_relaxations": 7}, "host_crystal": {"lattice": "relaxed in r²SCAN", "primitive_cell_Å": ["2.6945 -2.6945 0.0000", "-2.6945 0.0000 -2.6945", "2.6945 2.6945 0.0000"], "atoms_Å": ["Zn 0.0000 0.0000 0.0000", "S 1.3472 -1.3472 -1.3472"], "static_permittivity_in_r2SCAN_xx_yy_zz": [8.5, 8.5, 8.5], "supercells": {"small": {"atoms": 64, "nearest_image_Å": 10.8}, "main": {"atoms": 216, "nearest_image_Å": 16.2, "matrix": [[-3, 0, 3], [-3, 0, -3], [-3, -6, -3]], "k_point": [0.23, -0.23, -0.25]}, "large": {"atoms": 512, "nearest_image_Å": 21.6}}}, "notes_on_the_results": {"notes_with_values_in_HSE06_unless_they_name_another_method": ["Cl_S(-1) has more of the host's atoms off their sites than at +1, so its further carriers may be held by the rearranged host as much as by the defect."]}, "run_times": ["search of many r²SCAN relaxations, four at a time, in the small cell, 7 runs (64 atoms): 276 to 1,947 s each on 16 vCPUs (AMD EPYC).", "r²SCAN relaxation, in the main cell, 31 runs: 4 to 14 s each on one H100.", "HSE06 band edges, in the primitive cell (2 atoms): 10 s on 32 vCPUs (AMD EPYC).", "r²SCAN band edges, in the primitive cell, 2 runs (2 atoms): 5 to 21 s each on 32 vCPUs (AMD EPYC).", "HSE06 relaxation, in the main cell, 8 runs: 10 to 33 s each on one H100.", "r²SCAN relaxation, in the large cell, 4 runs: 10 to 41 s each on one H100."]}